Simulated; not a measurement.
{"formula": "In3Sb5O12", "space_group": "I-43m", "property": "elastic stiffness", "method": {"name": "r²SCAN, from the stresses under strains of about 1% with the atoms relaxed, at 0 K", "program": "dft", "known_error": "In our tests of r²SCAN on semiconductors and insulators without moments, the bulk modulus was typically 6% from the measured one (167 crystals), and the shear modulus 4%, mostly too high (57)."}, "notes": ["The constants are the independent ones, in Voigt's notation.", "The first three moduli are a polycrystal's, as Hill's means of Reuss's and Voigt's bounds, and they give the sound speeds and the Debye temperature. The hydrostatic bulk modulus is a single crystal's, in the limit of zero pressure. The minimum conductivity is Cahill's estimate of what vibrations alone would carry in the same solid fully disordered, at high temperature, and isn't the crystal's.", "An elastically stable crystal can still have unstable vibrations.", "The values leave out spin–orbit coupling.", "The remaining notes are on the crystal's structure and ground state.", "The gap in r²SCAN is typically 20 to 30% too narrow, by our tests."], "values": {"bulk_modulus_GPa": 80.2, "shear_modulus_GPa": 36.0, "young_modulus_GPa": 94.0, "poisson_ratio": 0.3, "elastically_stable": true, "elastic_constants_GPa": {"C11": 146, "C12": 47.4, "C44": 29.1}, "density_g_per_cm3": 6.42, "hydrostatic_bulk_modulus_GPa": 80.2, "bulk_modulus_bounds_GPa": [80.2, 80.2], "shear_modulus_bounds_GPa": [34.9, 37.2], "universal_anisotropy_index": 0.33, "bulk_over_shear_modulus": 2.23, "young_moduli_along_x_y_z_GPa": [123, 123, 123], "linear_compressibilities_along_x_y_z_per_TPa": [4.15, 4.15, 4.15], "longitudinal_sound_speed_km_per_s": 4.47, "transverse_sound_speed_km_per_s": 2.37, "mean_sound_speed_km_per_s": 2.65, "debye_temperature_K": 321, "minimum_lattice_thermal_conductivity_W_per_m_K": 0.85}, "structure": {"cell": {"a": 10.582}, "sites": [["In", "12d", 0.25, 0.5, 0], ["Sb", "8c", 0.2412, 0.2412, 0.2412], ["Sb", "12e", 0.2836, 0, 0], ["O", "24g", 0.1027, 0.1027, 0.4028], ["O", "24g", 0.138, 0.138, 0.6607]], "relaxed_in": "r²SCAN", "starting_structure": "a calculated one from the Materials Project"}, "ground_state": {"method": "r²SCAN", "program": "dft", "energy_above_hull_meV_per_atom": 6, "magnetic_order": "none"}, "run_times": {"this_property": ["r²SCAN relaxation in a fixed cell for the elastic constants, 2 runs (40 atoms, 32 k-points): 44 s (3 steps) and 2.1 min (6 steps) on 4 vCPUs.", "r²SCAN relaxation in a fixed cell for the elastic constants (40 atoms, 32 k-points, 6 steps): 5 s on one H100 GPU.", "Together these used 11 vCPU-minutes and 5 s of an H100."]}}